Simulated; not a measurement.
{"formula": "Sc6Ni2Pt", "space_group": "Immm", "property": "orbital make-up of the electronic states", "method": {"name": "r²SCAN, with Löwdin's projections of the states", "program": "our DFT code", "known_error": "In our tests on 61 crystals, our DFT code and VASP agreed within 0.05 eV on a centre and 1 point on a share nine times in ten, but another choice of orbitals often changes a share by 10 to 60% of itself, and typically moves a centre by 0.1 eV, or by 0.3 for an early metal's d and 0.7 for a metal's p."}, "notes": ["Our DFT code projects the states on free atoms' orbitals, made orthogonal by Löwdin's method, and our own script averages over energy, so counts and shares are approximate.", "A shell's centre is the mean energy of the middle 80% of its filled states, over all its element's atoms, and its marks are the means around their 10% and 90% points. Its count includes its share of the bonds, so a formally empty shell has one too.", "Energies are from the Fermi level, and states are counted down to −12 eV, or −17 for Sc 3d. A shell may have gaps between its marks, so its centre is a mean and needn't be a level. Weight in a distant band can pull a mark far out, and the centre too.", "Densities of states are of both spins, and are converged to about 5%, except beside narrow peaks and in dips. Those at the Fermi level are averaged over about 0.1 eV, so beside a steep edge they take in its tail.", "The rest of the states lies in shells that aren't named, such as most elements' outer s, or in no orbital, as between the atoms. Most metals' empty p shells aren't projected on, so their neighbours' counts and shares take in part of that weight.", "The d shell of Sc is wide enough to take in part of the neighbours' states, so its weight in the filled states and at the Fermi level can be too high.", "These states are calculated without spin–orbit coupling, which would split Pt 5d."], "values": {"filled_shells": {"Sc 3d": {"electrons_per_atom": 1.9, "centre_eV": -1.55, "lower_mark_eV": -3.8, "upper_mark_eV": -0.2}, "Ni 3d": {"electrons_per_atom": 8.9, "centre_eV": -2.3, "lower_mark_eV": -3.1, "upper_mark_eV": -1.4}, "Pt 5d": {"electrons_per_atom": 9.0, "centre_eV": -3.8, "lower_mark_eV": -4.3, "upper_mark_eV": -2.8}}, "states_at_the_fermi_level_per_eV_per_atom": 0.95, "mean_states_per_eV_per_atom_in_ranges_from_the_fermi_level": {"−1.5 to 0 eV": 0.76, "−0.3 to 0 eV": 0.99, "0 to 0.3 eV": 0.88, "0 to 1.5 eV": 1.18}, "shares_at_the_fermi_level_percent": {"Sc 3d": 67, "Ni 3d": 8, "Pt 5d": 2, "the rest": 23}, "states_at_the_fermi_level_per_eV_per_atom_of_its_element": {"Sc 3d": 0.96, "Ni 3d": 0.35, "Pt 5d": 0.13}}, "structure": {"cell": {"a": 8.71, "b": 8.821, "c": 8.919}, "sites": [["Sc", "8l", 0, 0.2032, 0.171], ["Sc", "8m", 0.3065, 0, 0.248], ["Sc", "8n", 0.3192, 0.2722, 0], ["Ni", "4e", 0.15, 0, 0], ["Ni", "4i", 0, 0, 0.3745], ["Pt", "2b", 0, 0.5, 0.5], ["Pt", "2d", 0.5, 0, 0.5]], "relaxed_in": "r²SCAN", "starting_structure": "a calculated one from the Alexandria database"}, "ground_state": {"method": "r²SCAN", "program": "our DFT code", "energy_above_hull_meV_per_atom": 20, "magnetic_order": "none"}, "notes_on_the_results": {"notes": ["Within 1.5 eV of the Fermi level the density of states, per eV and atom and averaged over about 0.1 eV, is highest (1.97) at +1.10 eV. Within 1.5 eV of the Fermi level it is lowest (0.46) at −1.05 eV."]}, "run_times": {"this_property": ["Our DFT code, r²SCAN single point with density of states (18 atoms, 6×6×6 k-mesh, 11×11×11 k-mesh for the density of states): 2.8 min on 16 vCPUs (AMD EPYC)."]}}